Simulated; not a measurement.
{"formula": "La2CuScTe5", "space_group": "Cmc2_1", "property": "effective masses", "method": {"name": "r²SCAN+rVV10 without spin–orbit coupling or phonons, as the bare bands' conductivity masses, averaged over each edge's carriers at 300 K", "program": "The DFT code and BoltzTraP2 26.3.1"}, "notes": ["A carrier's mass is the harmonic mean over directions.", "The distance to the next band is the least at one k-point, among the states within 0.1 eV of the edge.", "Spin–orbit coupling on its heavy atoms can change the masses markedly.", "The remaining notes are on the crystal's structure and ground state.", "r²SCAN+rVV10 puts Cu's and Ag's filled d levels too high, so such a compound's gap is typically 0.6 to 1.1 eV too narrow, and can close."], "caution": "Some of these results are doubtful; see the notes after them.", "structure": {"cell": {"a": 4.311, "b": 18.846, "c": 12.849}, "sites": [["La", "4a", 0, 0.1113, 0], ["La", "4a", 0, 0.1251, 0.3807], ["Cu", "4a", 0, 0.4266, 0.2355], ["Sc", "4a", 0, 0.1895, 0.678], ["Te", "4a", 0, 0.0445, 0.6333], ["Te", "4a", 0, 0.288, 0.0255], ["Te", "4a", 0, 0.3064, 0.3366], ["Te", "4a", 0, 0.3497, 0.6874], ["Te", "4a", 0, 0.5, 0.4057]], "relaxed_in": "r²SCAN+rVV10", "starting_structure": "a calculated one from the Alexandria database"}, "values": {"electron_mass_mₑ": 0.58, "electron_masses_by_direction_mₑ": {"along a": 0.4, "along c": 0.64, "along b": 0.9}, "electron_density_of_states_mass_mₑ": 0.56, "effective_density_of_conduction_states_at_300_K_per_cm3": 1e+19, "conduction_bottom_at": "Γ", "distance_to_the_next_conduction_band_eV": 0.36, "hole_mass_mₑ": 0.47, "hole_masses_by_direction_mₑ": {"along a": 0.25, "along c": 0.73, "along b": 1.0}, "hole_density_of_states_mass_mₑ": 0.52, "effective_density_of_valence_states_at_300_K_per_cm3": 9.4e+18, "valence_top_at": "Γ", "distance_to_the_next_valence_band_eV": 0.18}, "ground_state": {"method": "r²SCAN+rVV10", "program": "dft", "energy_above_hull_meV_per_atom": 2, "magnetic_order": "none"}, "notes_on_the_results": {"notes": ["The gap of these bands, 0.30 eV, is well under HSE06's with spin–orbit coupling, 0.51, so a light band's mass is probably too light.", "The remaining notes are on the crystal's structure and ground state.", "The ground state's band edges weren't searched for again with spin–orbit coupling, so its gap with that may be too wide."], "on_the_method": {"known_error": "These bands' gap is far from HSE06's, which our tests don't cover, and a light band's mass can then be off by a factor of two or more."}}, "run_times": {"this_property": ["r²SCAN+rVV10 single point with band energies, 6 runs (18 atoms, 80 k-points): from 27 s (bands at 28 k-points) to 1.8 min (bands at 320 k-points) on 16 vCPUs (AMD EPYC), summing to 7.6 min.", "BoltzTraP2, band interpolation and Boltzmann transport (18 atoms, 6 bands, 446 irreducible k-points): 16 s on 4 vCPUs (AMD EPYC).", "Together these used 2.0 vCPU-hours."]}}